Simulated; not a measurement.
{"formula": "Y5Au4In", "space_group": "P4/mmm", "property": "electric field gradients and quadrupole couplings", "method": {"name": "r²SCAN", "program": "dft", "known_error": "These runs use's own PAW data, which differ from the ground state's."}, "notes": ["The gradients are for atoms at rest. Vzz is the tensor's principal value of largest size. A coupling is the size of eQVzz/h, for the isotope's tabulated quadrupole moment Q (Stone, IAEA, INDC(NDS)-0833, 2021). A site's number counts its element's sites in the structure's order.", "Spin–orbit coupling is left out, which can move the gradients at and beside Au and In. In our tests it moved some heavy elements' by next to nothing, and Bi's in Bi₂Se₃ by over half."], "caution": "Some of these results are doubtful; see the notes after them.", "values": {"sites": {"Y1": {"Vzz_1e21_V_per_m2": null}, "Y2": {"Vzz_1e21_V_per_m2": -0.96, "asymmetry": 0.0}, "Y3": {"Vzz_1e21_V_per_m2": 0.4, "asymmetry": 0.0}, "Au1": {"Vzz_1e21_V_per_m2": 0.68, "asymmetry": 0.0, "Vzz_axis": "along c", "isotope": "197Au", "quadrupole_coupling_size_MHz": 9.03, "highest_NQR_line_MHz": 4.52}, "Au2": {"Vzz_1e21_V_per_m2": 2.91, "asymmetry": 0.0, "Vzz_axis": "along c", "isotope": "197Au", "quadrupole_coupling_size_MHz": 38.5, "highest_NQR_line_MHz": 19.2}, "In": {"Vzz_1e21_V_per_m2": -6.06, "asymmetry": 0.0, "isotope": "115In", "quadrupole_coupling_size_MHz": 113, "highest_NQR_line_MHz": 18.9}}}, "structure": {"cell": {"a": 3.598, "c": 18.375}, "sites": [["Y", "1a", 0, 0, 0], ["Y", "2g", 0, 0, 0.1942], ["Y", "2g", 0, 0, 0.3878], ["Au", "2h", 0.5, 0.5, 0.0969], ["Au", "2h", 0.5, 0.5, 0.294], ["In", "1d", 0.5, 0.5, 0.5]], "relaxed_in": "r²SCAN", "starting_structure": "a calculated one from the Alexandria database"}, "ground_state": {"method": "r²SCAN", "program": "dft", "energy_above_hull_meV_per_atom": 37, "magnetic_order": "none"}, "notes_on_the_results": {"notes": ["In 10²¹ V/m², Vzz comes out as −0.28 (asymmetry 0.00) at Y1. That isn't given as a value, since it changes much with the k-points.", "By Löwdin's projections in the DFT code, Au1's d orbitals hold 9.60 electrons, and dxy + dx²−y² − (dxz + dyz)/2 − dz² is 0.00, with z along the axis of Vzz; Au2's d orbitals hold 9.59 electrons, and dxy + dx²−y² − (dxz + dyz)/2 − dz² is −0.01, with z along the axis of Vzz. These counts move charge from anions to cations, so they compare only between sites with like neighbours, and to about 0.03 electron. A positive imbalance makes Vzz more positive, but uneven p orbitals, which aren't counted, often outweigh it.", "The gradient at Au1 and Au2 is less sure than the known error says. Those of linear gold(I) were 11 to 38% too small, and those of square-planar gold(III) up to 1.9 mm/s off, most of all where the measured one is near zero.", "At Y2, Y3 and In, a coarser mesh of k-points may change the gradient by up to a quarter, or by 0.04 × 10²¹ V/m² where it is small."]}, "run_times": {"this_property": ["r²SCAN single point with electric field gradients (10 atoms, 1,734 k-points): 70 s on 4 vCPUs (Intel Xeon).", "r²SCAN single point with electric field gradients on a coarser k-mesh as a check (10 atoms, 784 k-points): 30 s on 4 vCPUs (Intel Xeon).", "r²SCAN single point (10 atoms, 392 k-points): 27 s on 4 vCPUs (AMD EPYC).", "Together these used 8.5 vCPU-minutes."]}}